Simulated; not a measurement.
{"formula": "LiTlY2S4", "space_group": "Cmcm", "property": "effective masses", "method": {"name": "r²SCAN without spin–orbit coupling or phonons, as the bare bands' conductivity masses, averaged over each edge's carriers at 300 K", "program": "The DFT code and BoltzTraP2 26.3.1", "known_error": "In our tests against HSE06 with spin–orbit coupling, r²SCAN's mean masses were 8% off for the electrons of 12 semiconductors and 13% off for the holes of nine, which were mostly too light."}, "notes": ["A carrier's mass is the harmonic mean over directions.", "The distance to the next band is the least at one k-point, among the states within 0.1 eV of the edge.", "Coordinates of k are in the reciprocal axes of the conventional cell.", "The remaining notes are on the crystal's structure and ground state.", "The gap in r²SCAN is typically 20 to 30% too narrow, by our tests."], "structure": {"cell": {"a": 4.011, "b": 13.414, "c": 14.012}, "sites": [["Li", "4c", 0, 0.1736, 0.25], ["Tl", "4c", 0, 0.8994, 0.25], ["Y", "8f", 0, 0.3655, 0.5606], ["S", "4a", 0, 0, 0], ["S", "4c", 0, 0.5777, 0.25], ["S", "8f", 0, 0.2624, 0.1061]], "relaxed_in": "r²SCAN", "starting_structure": "a calculated one from the Alexandria database"}, "values": {"electron_mass_mₑ": 0.69, "electron_masses_by_direction_mₑ": {"along a": 0.33, "along b": 0.9, "along c": 4.1}, "electron_density_of_states_mass_mₑ": 0.94, "effective_density_of_conduction_states_at_300_K_per_cm3": 2.3e+19, "conduction_bottom_at": "zone-boundary point k = (0, 1, 0)", "distance_to_the_next_conduction_band_eV": 0.0, "hole_mass_mₑ": 0.83, "hole_masses_by_direction_mₑ": {"along a": 0.51, "along b": 0.87, "along c": 2.0}, "hole_density_of_states_mass_mₑ": 0.9, "effective_density_of_valence_states_at_300_K_per_cm3": 2.2e+19, "valence_top_at": "Γ", "distance_to_the_next_valence_band_eV": 0.04}, "ground_state": {"method": "r²SCAN", "program": "dft", "energy_above_hull_meV_per_atom": 26, "magnetic_order": "none"}, "run_times": {"this_property": ["r²SCAN single point with band energies, 6 runs (16 atoms, 24 k-points): from 7 s (bands at 40 k-points) to 28 s (bands at 320 k-points) on 16 vCPUs (Intel Xeon), summing to 2.0 min.", "BoltzTraP2, band interpolation and Boltzmann transport (16 atoms, 4 bands, 443 irreducible k-points): 16 s on 4 vCPUs (AMD EPYC).", "Together these used 34 vCPU-minutes."]}}